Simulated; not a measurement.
{"film": "hydrogenated amorphous silicon carbonitride (SiCN:H) with 39% H", "gas": "HF", "bond": "Si–N", "reaction": "Si–N + HF → Si–F + H–N", "method": "Plane-wave PAW DFT in VASP 6.6.1, at Γ, in fixed periodic cells with one molecule and no spin. The learned potential PET-MAD, with D3(BJ), proposed paths from each bond's roomiest sides, chose the bonds that DFT repeats, and chose the optimiser's steps. r²SCAN+rVV10 converged every minimum and saddle on its own forces at 400 eV, and relaxed down both sides of each saddle. Vibrations, and the energies that an outcome or a doubt quotes, are also at those settings. The other energies are single points at those structures, at 600 eV and with harder PAW datasets for most non-metals, in r²SCAN+rVV10, r²SCAN, rev-vdW-DF2 and PBE0-D3(BJ), of which the last three may prefer other structures. The top and the products were also tried as a triplet and with opposed spins, in r²SCAN+rVV10.", "cells": "The film is modelled by 5 periodic cells, with no surface, which were chosen from 12 for a low energy and a wide gap. Each was built from chosen groups, with no dangling bond, by Wooten, Winer and Weaire's bond switching on our own rough springs, at a chosen 1.9 g/cm³, so its chemistry is assumed, and a deposited film has more defects. The learned potential PET-MAD-S 1.6 then relaxed each, with or without a brief anneal, and kept whichever of 50 or more local disturbances lowered it, and r²SCAN+rVV10 relaxed it to zero stress. This record uses 3 of them, with their atoms relaxed again in VASP.", "atoms_in_a_cell": {"Si": 36, "N": 22, "C": 28, "H": 54}, "check_against_measurements": "These reactions missed our check against the literature, which is thin, and covers only H₂O and H₂ at Si–O, Ge–O, Si–Si and Si–N. With zero-point energies, r²SCAN+rVV10's lowest energies of reaction were 0.5 to 1.6 eV under four measured enthalpies, in silica, a sodium silicate and amorphous silicon, with one sign right. That mean error of 1.1 eV, or 530% of their size, misses both our first mark of 35% and the looser 0.3 eV that replaced it. Looking afterwards, we found each measured value between our lowest and typical ones, so these quickly made cells' most strained bonds are probably weaker than those that such measurements see. Only two of three measured orders were right, as H₂ came out harder to free from silicon than from its nitride. Two barriers met their mark of 25% on average, which says little: H₂'s release from silicon was 36% too high, and SiO₂'s typical barrier for H₂O matched a value that a model only extrapolates from the growth of cracks.", "known_errors": "In 14 such reactions of small molecules, all four functionals put the top too low against CCSD(T), by 0.16 to 0.23 eV on average (12 to 18%). So their agreement doesn't bound the error, and a rate may be 10³ to 10⁴ times too high at 25 °C, though tunnelling would raise the true one. Their energies of reaction were 0.03 to 0.05 eV off (4 to 8%). At 26 bonds in films, none of them a sulphide or selenide, our second DFT code agreed in r²SCAN+rVV10 to about 0.01 eV (1 to 2%). So did a 2×2×2 mesh, but for In₂O₃ and silicon's Si–Si, where it was 0.05 to 0.08 eV higher (3 to 13%). The search can miss the molecule's lowest pose near a bond, which leaves a barrier too low. The rest is by the learned potential. In a cell twice as wide, tops moved by 0.05 eV on average (3%) and products by 0.08 eV (13%), mostly down. The choice of random bonds leaves a typical value unsure by about 0.2 eV (11% of a top, and 27% of an energy of reaction), and a lowest value depends on these cells' few most strained bonds. In eight cases of silicon's compounds with no metal, a search with twice the effort moved no lowest or median top or energy of reaction by over 0.07 eV (7% of their mean size).", "definitions": "The molecule H–Y splits across one of the film's bonds M–X, to give M–Y and X–H. Here M is Si, X is N, and Y is the molecule's F. Energies over the free gas include the strain of making room in a cell of fixed volume, which a surface would spare, and which can outweigh the bonds' own energies in a dense film or for a large molecule. The molecule reacts alone, inside the film. A second molecule, a surface, a charge or a radical can lower the barrier greatly. Other reactions, as where H goes to an atom that isn't bonded to M, weren't searched, and may be easier or end lower. These products too may lie lower once they have moved further apart. The top is the path's highest saddle, and the barrier counts from the lowest minimum found before it, which is usually the intact molecule near the bond or bound to M. Its way through the film to that minimum isn't included, and may be the slower step. The potential also proposed other forms of the molecule and of the products near the path's two ends, and the ways between those and the path weren't followed. The energy of reaction is that of the products' lowest form found. Where the film relaxed lower once the gas was taken away, energies count from that. Rates are for one bond, by harmonic transition-state theory, with no tunnelling or back reaction. Only the molecule, M, X and X's own H vibrate, none more softly than 60 cm⁻¹. A prefactor goes with the barrier as given, and so holds the zero-point term. The rate at 1 bar is the rate once there times the chance that a molecule is there, in equilibrium with an ideal gas, and free energies have each gas at 1 bar. The film needn't last at these temperatures.", "search": "The cells have 174 such bonds. The potential searched 24 at random, and 24 more whose tops or products were their cell's lowest in a quicker look at the rest. At the random ones it found a saddle at 17, products that didn't last at 4, the molecule splitting at another bond first at 2 and the molecule falling apart once it was put there at 1. Those counts aren't DFT's. At each bond with a barrier the potential then tried eight more poses of the intact molecule, and any in which the film had moved far or settled was passed over. DFT relaxed the lowest if it looked likely to add at least 0.08 eV and a tenth to the barrier, beyond any lasting change of the film at the path's start. ", "summary_eV": {"the lowest top over the free gas": {"r²SCAN+rVV10": -0.36, "r²SCAN": -0.19, "rev-vdW-DF2": -0.33, "PBE0-D3(BJ)": -0.22, "note": "Of the 6 bonds studied, the molecule splits at another bond first at 1."}, "the barrier at the bond with the lowest top": {"r²SCAN+rVV10": 0.41, "r²SCAN": 0.42, "rev-vdW-DF2": 0.36, "PBE0-D3(BJ)": 0.45, "note": "Of the 6 bonds studied, the molecule splits at another bond first at 1."}, "the lowest energy of reaction": {"r²SCAN+rVV10": -2.25, "r²SCAN": -2.14, "rev-vdW-DF2": -1.91, "PBE0-D3(BJ)": -2.08}, "a typical top over the free gas": {"r²SCAN+rVV10": 0.77, "r²SCAN": 0.92, "rev-vdW-DF2": 0.78, "PBE0-D3(BJ)": 0.89, "note": "It's over 3 bonds. M and X stay bonded at 1 of them. A doubt at one of them: The path's own end is only 0.13 eV under its top, so the way on to the products' lowest form may pass higher. A doubt at one of them: The path's stretches weren't all joined by saddles' own descents, so it may have a further hump."}, "a typical barrier": {"r²SCAN+rVV10": 1.3, "r²SCAN": 1.31, "rev-vdW-DF2": 1.25, "PBE0-D3(BJ)": 1.33, "note": "It's over 3 bonds. M and X stay bonded at 1 of them. A doubt at one of them: The path's own end is only 0.13 eV under its top, so the way on to the products' lowest form may pass higher. A doubt at one of them: The path's stretches weren't all joined by saddles' own descents, so it may have a further hump."}, "a typical energy of reaction": {"r²SCAN+rVV10": -0.28, "r²SCAN": -0.14, "rev-vdW-DF2": -0.13, "PBE0-D3(BJ)": -0.11, "note": "It's over 3 bonds. M and X stay bonded at 1 of them."}}, "methods_agree_on": {"the sign of the lowest energy of reaction": true, "the sign of a typical energy of reaction": true, "the order of the bonds' tops": false, "the order of their energies of reaction": true}, "bonds": [{"cell": 1, "atoms_M_and_X": [4, 42], "chosen_for": "a low top", "outcome": "The path has 2 saddles. The barrier counts from another minimum of the molecule's, which lies 0.27 eV under the path's start. That minimum was found close by in another search, which may not be among these runs. With the rest of the film held, the reacting atoms have no unstable vibration at the top, so their softest stands in for it, and any rate is rougher.", "over_the_free_gas_and_the_bare_film_eV": {"before the top": {"r²SCAN+rVV10": -0.74, "r²SCAN": -0.59, "rev-vdW-DF2": -0.67, "PBE0-D3(BJ)": -0.63}, "top": {"r²SCAN+rVV10": -0.2, "r²SCAN": -0.05, "rev-vdW-DF2": -0.22, "PBE0-D3(BJ)": -0.04}, "products": {"r²SCAN+rVV10": -1.3, "r²SCAN": -1.18, "rev-vdW-DF2": -1.1, "PBE0-D3(BJ)": -1.14}}, "barrier_eV": {"r²SCAN+rVV10": 0.54, "r²SCAN": 0.54, "rev-vdW-DF2": 0.46, "PBE0-D3(BJ)": 0.59}, "r²SCAN+rVV10": {"zero-point_energies_to_add_eV": {"before the top": 0.02, "top": 0.06, "products": 0.11}, "each_step's_start,_saddle_and_end_over_the_path's_start,_at_the_search's_settings,_eV": [[0.0, 0.25, -0.09], [-0.09, -0.05, -0.81]], "bare_film": {"M's_neighbours_Å": "H 1.50, N 1.76, C 1.87, C 1.87", "X's_neighbours_Å": "Si 1.76, Si 1.77, Si 1.77", "angles_at_X_from_M_degrees": [106, 117], "distances_Å": {"M–X": 1.76}, "Bader_charges": {"M": 2.83, "X": -2.31}, "gap_at_Γ_eV": {"r²SCAN+rVV10": 3.94, "PBE0-D3(BJ)": 5.49}}, "before the top": {"distances_Å": {"M–X": 1.76, "M–Y": 3.27, "Y–H": 1.1, "X–H": 5.07}, "Bader_charges": {"M": 2.83, "X": -2.3, "Y": -0.8, "H": 0.63}, "Y's_neighbours_Å": "H 1.10", "gap_at_Γ_eV": {"r²SCAN+rVV10": 3.96, "PBE0-D3(BJ)": 5.51}}, "top": {"distances_Å": {"M–X": 1.87, "M–Y": 2.5, "Y–H": 1.84, "X–H": 1.05}, "Bader_charges": {"M": 2.81, "X": -2.08, "Y": -0.84, "H": 0.52}, "gap_at_Γ_eV": {"r²SCAN+rVV10": 3.99, "PBE0-D3(BJ)": 5.55}}, "products": {"distances_Å": {"M–X": 2.96, "M–Y": 1.63, "Y–H": 3.02, "X–H": 1.01}, "Bader_charges": {"M": 2.87, "X": -1.96, "Y": -0.87, "H": 0.42}, "Y's_neighbours_Å": "Si 1.63", "gap_at_Γ_eV": {"r²SCAN+rVV10": 4.04, "PBE0-D3(BJ)": 5.6}}, "atoms_about_M_at_the_top_Å": "Si(M) 0.00 0.00 0.00; H 1.31 -0.67 0.00; C -0.93 0.11 -1.60; N(X) -1.15 -0.67 1.31; C 0.23 1.77 0.59; H(H) -1.37 -1.57 0.82; H -0.25 0.82 -2.10; H -0.87 -0.88 -2.06; F(Y) -0.37 -2.43 -0.46; H 1.77 -0.06 2.33; Si -2.49 0.60 1.52; Si 0.10 1.77 2.41; C 0.94 0.22 3.00; Si -0.41 -1.01 2.99; C -1.76 1.73 2.77; H -1.59 -3.61 0.65; H 1.52 -3.66 -0.83; N 0.18 -2.60 3.17; H -4.13 -1.17 1.27; C -3.95 -0.43 2.07; H -0.59 -4.33 -1.26; H -2.82 -3.14 1.86; C -2.05 -3.88 1.61", "rates": {"25 °C": {"log10_prefactor_per_s": 12.0, "log10_rate_once_there_per_s": 2.9, "log10_rate_at_1_bar_per_s": 2.9, "its_range_over_the_methods": [2.1, 4.3], "free_energy_of_reaction_eV": -0.79}, "400 °C": {"log10_prefactor_per_s": 12.7, "log10_rate_once_there_per_s": 8.6, "log10_rate_at_1_bar_per_s": 6.8, "its_range_over_the_methods": [5.6, 6.9], "free_energy_of_reaction_eV": -0.24}, "900 °C": {"log10_prefactor_per_s": 12.9, "log10_rate_once_there_per_s": 10.6, "log10_rate_at_1_bar_per_s": 6.4, "its_range_over_the_methods": [5.7, 6.5], "free_energy_of_reaction_eV": 0.47}}}}, {"cell": 1, "atoms_M_and_X": [31, 37], "chosen_for": "being typical", "outcome": "The path has 2 saddles.", "over_the_free_gas_and_the_bare_film_eV": {"before the top": {"r²SCAN+rVV10": -0.61, "r²SCAN": -0.47, "rev-vdW-DF2": -0.54, "PBE0-D3(BJ)": -0.52}, "top": {"r²SCAN+rVV10": 0.85, "r²SCAN": 1.0, "rev-vdW-DF2": 0.79, "PBE0-D3(BJ)": 1.0}, "products": {"r²SCAN+rVV10": -0.08, "r²SCAN": 0.03, "rev-vdW-DF2": 0.04, "PBE0-D3(BJ)": 0.11}}, "barrier_eV": {"r²SCAN+rVV10": 1.45, "r²SCAN": 1.47, "rev-vdW-DF2": 1.34, "PBE0-D3(BJ)": 1.51}, "r²SCAN+rVV10": {"zero-point_energies_to_add_eV": {"before the top": 0.06, "top": 0.04, "products": 0.11}, "top's_imaginary_wavenumber_with_the_rest_of_the_film_held_per_cm": 224, "each_step's_start,_saddle_and_end_over_the_path's_start,_at_the_search's_settings,_eV": [[0.0, 1.42, 1.1], [1.1, 1.21, 0.53]], "bare_film": {"M's_neighbours_Å": "N 1.77, C 1.85, C 1.86, C 1.88", "X's_neighbours_Å": "Si 1.72, Si 1.73, Si 1.77", "angles_at_X_from_M_degrees": [113, 119], "distances_Å": {"M–X": 1.77}, "Bader_charges": {"M": 2.87, "X": -2.33}, "gap_at_Γ_eV": {"r²SCAN+rVV10": 3.94, "PBE0-D3(BJ)": 5.49}}, "before the top": {"distances_Å": {"M–X": 1.81, "M–Y": 3.47, "Y–H": 0.99, "X–H": 1.59}, "Bader_charges": {"M": 2.85, "X": -2.28, "Y": -0.8, "H": 0.7}, "Y's_neighbours_Å": "H 0.99", "gap_at_Γ_eV": {"r²SCAN+rVV10": 3.98, "PBE0-D3(BJ)": 5.54}}, "top": {"distances_Å": {"M–X": 1.94, "M–Y": 2.21, "Y–H": 1.5, "X–H": 1.08}, "Bader_charges": {"M": 2.81, "X": -2.12, "Y": -0.83, "H": 0.55}, "gap_at_Γ_eV": {"r²SCAN+rVV10": 3.97, "PBE0-D3(BJ)": 5.54}}, "products": {"distances_Å": {"M–X": 3.26, "M–Y": 1.63, "Y–H": 1.89, "X–H": 1.02}, "Bader_charges": {"M": 2.89, "X": -2.01, "Y": -0.87, "H": 0.47}, "Y's_neighbours_Å": "Si 1.63", "gap_at_Γ_eV": {"r²SCAN+rVV10": 3.89, "PBE0-D3(BJ)": 5.46}}, "atoms_about_M_at_the_top_Å": "Si(M) 0.00 0.00 0.00; C -0.45 -1.57 0.88; C 1.73 0.59 -0.41; C -0.43 1.22 1.43; N(X) -1.39 0.10 -1.35; H(H) -0.62 -0.19 -2.05; F(Y) 0.57 -1.08 -1.85; H 0.44 -1.77 1.51; H 2.39 -0.28 -0.50; H 1.74 1.07 -1.39; H 2.10 1.29 0.34; H 0.15 2.14 1.26; H -0.32 2.95 -0.39; Si -2.10 1.72 -1.48; Si -0.43 -3.09 -0.15; Si -2.45 -1.36 -1.47; C -0.69 2.89 -1.40; H 0.13 2.63 -2.08; H -3.25 -1.29 -0.22; N -1.52 -2.80 -1.54; C -3.14 2.03 0.05; H 1.52 -2.76 -3.12; N -2.85 2.04 -3.04", "rates": {"25 °C": {"log10_prefactor_per_s": 12.3, "log10_rate_once_there_per_s": -12.3, "log10_rate_at_1_bar_per_s": -12.3, "its_range_over_the_methods": [-13.3, -10.4], "free_energy_of_reaction_eV": 0.43}, "400 °C": {"log10_prefactor_per_s": 12.2, "log10_rate_once_there_per_s": 1.3, "log10_rate_at_1_bar_per_s": -1.3, "its_range_over_the_methods": [-2.5, -0.9], "free_energy_of_reaction_eV": 0.99}, "900 °C": {"log10_prefactor_per_s": 12.2, "log10_rate_once_there_per_s": 5.9, "log10_rate_at_1_bar_per_s": 1.6, "its_range_over_the_methods": [0.9, 1.8], "free_energy_of_reaction_eV": 1.71}}}}, {"cell": 2, "atoms_M_and_X": [11, 45], "chosen_for": "low products", "outcome": "By the potential, the molecule splits at another bond first, so only these products are given, as DFT relaxed them from the potential's.", "over_the_free_gas_and_the_bare_film_eV": {"products": {"r²SCAN+rVV10": -2.25, "r²SCAN": -2.14, "rev-vdW-DF2": -1.91, "PBE0-D3(BJ)": -2.08}}, "r²SCAN+rVV10": {"zero-point_energies_to_add_eV": {"products": 0.13}, "bare_film": {"M's_neighbours_Å": "N 1.71, N 1.73, N 1.73, N 1.79", "X's_neighbours_Å": "Si 1.73, Si 1.73, Si 1.79", "angles_at_X_from_M_degrees": [112, 127], "distances_Å": {"M–X": 1.79}, "Bader_charges": {"M": 3.08, "X": -2.32}, "gap_at_Γ_eV": {"r²SCAN+rVV10": 3.89, "PBE0-D3(BJ)": 5.46}}, "products": {"distances_Å": {"M–X": 3.16, "M–Y": 1.62, "Y–H": 4.42, "X–H": 1.01}, "Bader_charges": {"M": 3.16, "X": -2.02, "Y": -0.87, "H": 0.45}, "Y's_neighbours_Å": "Si 1.62", "gap_at_Γ_eV": {"r²SCAN+rVV10": 3.93, "PBE0-D3(BJ)": 5.49}}, "atoms_about_M_in_the_products_Å": "Si(M) 0.00 0.00 0.00; F(Y) -0.02 -1.53 -0.54; N 1.13 0.96 -0.81; N 0.50 -0.20 1.61; N -1.58 0.53 -0.47; H -1.95 -0.17 -1.12; H 0.26 -1.10 2.02; H -1.88 -1.07 1.76; H 1.03 -1.20 -2.48; Si 2.62 0.33 -1.41; Si -1.82 2.12 -1.13; N(X) -1.43 2.29 1.64; H(H) -2.24 1.87 1.22; N -0.54 3.20 -0.72; H -3.31 0.24 0.93; H -2.47 -1.98 -1.55; Si -0.72 3.66 0.91; N 0.27 1.66 3.73; Si -1.36 2.20 3.32; N -3.31 2.77 -0.56; N -4.14 0.80 1.10; N 0.74 3.91 1.79; Si -4.68 1.70 -0.31; C -2.87 1.21 3.94; H -1.55 4.89 0.97; Si -4.30 1.60 2.68; H -3.56 3.61 1.61; C -1.53 4.05 3.80; C -4.25 3.47 2.46", "rates": {"25 °C": {"free_energy_of_reaction_eV": -1.71}, "400 °C": {"free_energy_of_reaction_eV": -1.13}, "900 °C": {"free_energy_of_reaction_eV": -0.39}}}}, {"cell": 3, "atoms_M_and_X": [13, 47], "chosen_for": "being typical", "outcome": "The path has one saddle. The products' lowest form is 0.96 eV under the path's own end. M and X stay bonded in the products.", "over_the_free_gas_and_the_bare_film_eV": {"before the top": {"r²SCAN+rVV10": -0.59, "r²SCAN": -0.44, "rev-vdW-DF2": -0.55, "PBE0-D3(BJ)": -0.51}, "top": {"r²SCAN+rVV10": 0.83, "r²SCAN": 0.97, "rev-vdW-DF2": 0.91, "PBE0-D3(BJ)": 0.89}, "products": {"r²SCAN+rVV10": -0.29, "r²SCAN": -0.13, "rev-vdW-DF2": -0.1, "PBE0-D3(BJ)": -0.21}}, "barrier_eV": {"r²SCAN+rVV10": 1.43, "r²SCAN": 1.42, "rev-vdW-DF2": 1.46, "PBE0-D3(BJ)": 1.4}, "r²SCAN+rVV10": {"zero-point_energies_to_add_eV": {"before the top": 0.07, "top": 0.05, "products": 0.13}, "top's_imaginary_wavenumber_with_the_rest_of_the_film_held_per_cm": 124, "bare_film": {"M's_neighbours_Å": "H 1.46, N 1.73, N 1.74, N 1.75", "X's_neighbours_Å": "Si 1.73, Si 1.76, Si 1.83", "angles_at_X_from_M_degrees": [100, 131], "distances_Å": {"M–X": 1.73}, "Bader_charges": {"M": 3.0, "X": -2.3}, "gap_at_Γ_eV": {"r²SCAN+rVV10": 4.08, "PBE0-D3(BJ)": 5.67}}, "before the top": {"distances_Å": {"M–X": 1.72, "M–Y": 3.38, "Y–H": 0.99, "X–H": 3.02}, "Bader_charges": {"M": 2.99, "X": -2.3, "Y": -0.8, "H": 0.71}, "Y's_neighbours_Å": "H 0.99", "gap_at_Γ_eV": {"r²SCAN+rVV10": 4.11, "PBE0-D3(BJ)": 5.69}}, "top": {"distances_Å": {"M–X": 1.82, "M–Y": 2.09, "Y–H": 1.42, "X–H": 1.1}, "Bader_charges": {"M": 3.02, "X": -2.12, "Y": -0.82, "H": 0.54}, "gap_at_Γ_eV": {"r²SCAN+rVV10": 4.13, "PBE0-D3(BJ)": 5.72}}, "products": {"distances_Å": {"M–X": 1.97, "M–Y": 1.68, "Y–H": 3.22, "X–H": 1.03}, "Bader_charges": {"M": 3.07, "X": -1.95, "Y": -0.87, "H": 0.4}, "Y's_neighbours_Å": "Si 1.68", "gap_at_Γ_eV": {"r²SCAN+rVV10": 4.1, "PBE0-D3(BJ)": 5.71}}, "atoms_about_M_at_the_top_Å": "Si(M) 0.00 0.00 0.00; H 0.25 -0.79 -1.22; N 1.46 -0.04 0.87; N -0.03 1.72 -0.46; N(X) -1.77 -0.42 -0.07; H(H) -1.46 -1.33 0.47; F(Y) -0.25 -1.80 1.03; H -0.92 1.99 -0.89; Si 2.71 0.23 -0.27; Si -1.67 -1.32 -1.77; H 1.61 0.11 -2.52; H -0.88 -2.53 -1.42; Si -3.14 0.03 1.02; H 0.03 -1.31 3.41; H -2.01 -3.04 1.30; C -2.87 -0.39 2.88; H 1.74 -3.71 1.21; N -3.22 -1.98 -2.03; N -4.38 -0.99 0.26; C -2.91 -3.15 1.91", "rates": {"25 °C": {"log10_prefactor_per_s": 12.5, "log10_rate_once_there_per_s": -11.6, "log10_rate_at_1_bar_per_s": -11.6, "its_range_over_the_methods": [-12.2, -11.2], "free_energy_of_reaction_eV": 0.26}, "400 °C": {"log10_prefactor_per_s": 12.4, "log10_rate_once_there_per_s": 1.7, "log10_rate_at_1_bar_per_s": -1.2, "its_range_over_the_methods": [-2.2, -1.2], "free_energy_of_reaction_eV": 0.84}, "900 °C": {"log10_prefactor_per_s": 12.4, "log10_rate_once_there_per_s": 6.2, "log10_rate_at_1_bar_per_s": 1.7, "its_range_over_the_methods": [1.1, 1.7], "free_energy_of_reaction_eV": 1.6}}}, "doubts": ["Some of these results are doubtful; see the notes after them."], "notes_on_the_results": {"doubts": ["The path's own end is only 0.13 eV under its top, so the way on to the products' lowest form may pass higher."]}}, {"cell": 3, "atoms_M_and_X": [17, 52], "chosen_for": "a low top", "outcome": "The path has 2 saddles.", "over_the_free_gas_and_the_bare_film_eV": {"before the top": {"r²SCAN+rVV10": -0.78, "r²SCAN": -0.61, "rev-vdW-DF2": -0.69, "PBE0-D3(BJ)": -0.67}, "top": {"r²SCAN+rVV10": -0.36, "r²SCAN": -0.19, "rev-vdW-DF2": -0.33, "PBE0-D3(BJ)": -0.22}, "products": {"r²SCAN+rVV10": -1.15, "r²SCAN": -1.0, "rev-vdW-DF2": -0.9, "PBE0-D3(BJ)": -1.04}}, "barrier_eV": {"r²SCAN+rVV10": 0.41, "r²SCAN": 0.42, "rev-vdW-DF2": 0.36, "PBE0-D3(BJ)": 0.45}, "r²SCAN+rVV10": {"zero-point_energies_to_add_eV": {"before the top": 0.07, "top": 0.11, "products": 0.12}, "top's_imaginary_wavenumber_with_the_rest_of_the_film_held_per_cm": 141, "each_step's_start,_saddle_and_end_over_the_path's_start,_at_the_search's_settings,_eV": [[0.0, 0.37, -0.41], [-0.41, -0.35, -0.37]], "bare_film": {"M's_neighbours_Å": "H 1.49, N 1.72, N 1.77, N 1.83", "X's_neighbours_Å": "H 1.02, Si 1.75, Si 1.77", "angles_at_X_from_M_degrees": [114, 126], "distances_Å": {"M–X": 1.77}, "Bader_charges": {"M": 2.97, "X": -1.94}, "gap_at_Γ_eV": {"r²SCAN+rVV10": 4.08, "PBE0-D3(BJ)": 5.67}}, "before the top": {"distances_Å": {"M–X": 1.81, "M–Y": 3.38, "Y–H": 1.0, "X–H": 1.6}, "Bader_charges": {"M": 2.96, "X": -1.9, "Y": -0.81, "H": 0.7}, "Y's_neighbours_Å": "H 1.00", "gap_at_Γ_eV": {"r²SCAN+rVV10": 4.12, "PBE0-D3(BJ)": 5.69}}, "top": {"distances_Å": {"M–X": 1.94, "M–Y": 2.55, "Y–H": 1.9, "X–H": 1.03}, "Bader_charges": {"M": 2.94, "X": -1.7, "Y": -0.84, "H": 0.51}, "gap_at_Γ_eV": {"r²SCAN+rVV10": 4.09, "PBE0-D3(BJ)": 5.66}}, "products": {"distances_Å": {"M–X": 2.89, "M–Y": 1.64, "Y–H": 2.39, "X–H": 1.02}, "Bader_charges": {"M": 3.02, "X": -1.6, "Y": -0.88, "H": 0.43}, "Y's_neighbours_Å": "Si 1.64", "gap_at_Γ_eV": {"r²SCAN+rVV10": 4.11, "PBE0-D3(BJ)": 5.69}}, "atoms_about_M_at_the_top_Å": "Si(M) 0.00 0.00 0.00; H 0.95 -1.15 0.09; N -1.47 -0.78 -0.43; N -0.02 0.73 1.64; N(X) 0.57 0.70 -1.72; H 1.78 0.86 0.19; H -1.63 -1.60 0.16; H(H) 0.69 1.69 -1.46; H 1.50 0.31 -1.93; F(Y) -0.72 2.41 -0.41; Si 1.52 1.48 1.52; H -1.79 1.75 -1.58; N -2.04 1.02 -2.27; Si -0.61 0.84 -3.17; H 3.27 1.12 -1.01; H 0.68 3.46 0.82; N 1.56 3.19 1.27; H -2.95 2.81 0.43; H -1.51 3.42 1.77; H 0.59 2.93 -3.55; H -2.83 3.32 -1.72; H 2.85 3.59 -1.00; C -0.32 2.49 -3.98; H -0.94 5.16 -0.54", "rates": {"25 °C": {"log10_prefactor_per_s": 11.6, "log10_rate_once_there_per_s": 4.6, "log10_rate_at_1_bar_per_s": 4.6, "its_range_over_the_methods": [4.0, 5.5], "free_energy_of_reaction_eV": -0.62}, "400 °C": {"log10_prefactor_per_s": 12.1, "log10_rate_once_there_per_s": 9.0, "log10_rate_at_1_bar_per_s": 7.4, "its_range_over_the_methods": [6.2, 7.4], "free_energy_of_reaction_eV": -0.07}, "900 °C": {"log10_prefactor_per_s": 12.2, "log10_rate_once_there_per_s": 10.5, "log10_rate_at_1_bar_per_s": 6.6, "its_range_over_the_methods": [5.9, 6.6], "free_energy_of_reaction_eV": 0.65}}}}, {"cell": 3, "atoms_M_and_X": [19, 57], "chosen_for": "being typical", "outcome": "The path has 3 saddles. The barrier counts from another minimum of the molecule's, which lies 0.21 eV under the path's start. With the rest of the film held, the reacting atoms have no unstable vibration at the top, so their softest stands in for it, and any rate is rougher. The products' lowest form is 0.36 eV under the path's own end.", "over_the_free_gas_and_the_bare_film_eV": {"before the top": {"r²SCAN+rVV10": -0.4, "r²SCAN": -0.27, "rev-vdW-DF2": -0.32, "PBE0-D3(BJ)": -0.3}, "top": {"r²SCAN+rVV10": 0.62, "r²SCAN": 0.79, "rev-vdW-DF2": 0.64, "PBE0-D3(BJ)": 0.78}, "products": {"r²SCAN+rVV10": -0.47, "r²SCAN": -0.32, "rev-vdW-DF2": -0.32, "PBE0-D3(BJ)": -0.21}}, "barrier_eV": {"r²SCAN+rVV10": 1.02, "r²SCAN": 1.05, "rev-vdW-DF2": 0.96, "PBE0-D3(BJ)": 1.08}, "r²SCAN+rVV10": {"zero-point_energies_to_add_eV": {"before the top": 0.05, "top": 0.13, "products": 0.13}, "each_step's_start,_saddle_and_end_over_the_path's_start,_at_the_search's_settings,_eV": [[0.0, 0.66, 0.64], [0.66, 0.75, 0.39], [0.39, 0.53, 0.05]], "bare_film": {"M's_neighbours_Å": "N 1.69, N 1.72, N 1.75, C 1.83", "X's_neighbours_Å": "H 1.02, Si 1.72, Si 1.72", "angles_at_X_from_M_degrees": [118, 128], "distances_Å": {"M–X": 1.72}, "Bader_charges": {"M": 3.05, "X": -1.97}, "gap_at_Γ_eV": {"r²SCAN+rVV10": 4.08, "PBE0-D3(BJ)": 5.67}}, "before the top": {"distances_Å": {"M–X": 1.73, "M–Y": 5.68, "Y–H": 0.96, "X–H": 3.46}, "Bader_charges": {"M": 3.05, "X": -1.97, "Y": -0.79, "H": 0.72}, "Y's_neighbours_Å": "H 0.96", "gap_at_Γ_eV": {"r²SCAN+rVV10": 4.12, "PBE0-D3(BJ)": 5.7}}, "top": {"distances_Å": {"M–X": 1.9, "M–Y": 2.13, "Y–H": 2.29, "X–H": 1.06}, "Bader_charges": {"M": 3.04, "X": -1.76, "Y": -0.89, "H": 0.5}, "other_bonds_changed": {"made": {"Si–F(Y)": 1}}, "gap_at_Γ_eV": {"r²SCAN+rVV10": 3.91, "PBE0-D3(BJ)": 5.58}}, "products": {"distances_Å": {"M–X": 3.96, "M–Y": 1.61, "Y–H": 3.45, "X–H": 1.02}, "Bader_charges": {"M": 3.09, "X": -1.59, "Y": -0.89, "H": 0.41}, "Y's_neighbours_Å": "Si 1.61", "gap_at_Γ_eV": {"r²SCAN+rVV10": 4.18, "PBE0-D3(BJ)": 5.74}}, "atoms_about_M_at_the_top_Å": "Si(M) 0.00 0.00 0.00; N 0.76 1.38 -0.69; N -1.50 0.64 0.63; C -0.31 -1.18 -1.35; N(X) 1.55 -0.47 0.99; F(Y) -0.28 -1.89 0.95; H(H) 1.88 -1.33 0.44; H 0.24 2.24 -0.73; H 1.22 -0.89 1.86; Si -1.31 1.17 2.28; Si -1.22 -2.61 -0.45; Si -0.99 -0.28 -2.80; Si 1.32 -1.78 -2.09; N 0.09 0.50 3.17; Si 3.05 0.49 1.30; N 2.18 -2.65 -0.80; N 3.35 1.07 -0.32; H -2.39 -2.07 1.73; C -2.68 -2.37 0.73; H 0.05 -2.18 2.94; N -0.17 -4.09 -0.34; N 2.73 1.35 2.86; H 3.20 -2.61 -0.88; H 3.99 -0.62 1.62", "rates": {"25 °C": {"log10_prefactor_per_s": 10.3, "log10_rate_once_there_per_s": -6.9, "log10_rate_at_1_bar_per_s": -7.4, "its_range_over_the_methods": [-10.0, -7.4], "free_energy_of_reaction_eV": 0.07}, "400 °C": {"log10_prefactor_per_s": 10.7, "log10_rate_once_there_per_s": 3.1, "log10_rate_at_1_bar_per_s": -0.6, "its_range_over_the_methods": [-1.9, -0.6], "free_energy_of_reaction_eV": 0.63}, "900 °C": {"log10_prefactor_per_s": 10.7, "log10_rate_once_there_per_s": 6.4, "log10_rate_at_1_bar_per_s": 1.7, "its_range_over_the_methods": [1.0, 1.7], "free_energy_of_reaction_eV": 1.36}}}, "doubts": ["Some of these results are doubtful; see the notes after them."], "notes_on_the_results": {"doubts": ["The path's stretches weren't all joined by saddles' own descents, so it may have a further hump."]}}], "run_times": ["r²SCAN+rVV10 relaxation of the film alone, in VASP, 3 runs (140 atoms): 214 to 271 s each on 16 vCPUs (AMD EPYC, Intel Xeon).", "a search for the reaction's paths with the learned potential PET-MAD and D3(BJ), 3 runs (142 atoms): 4,734 to 7,386 s each on 8 vCPUs (AMD EPYC).", "r²SCAN+rVV10 search for the saddle and its two sides, in VASP, with the learned potential PET-MAD choosing the steps, 5 runs (142 atoms): 1,640 to 4,787 s each on 16 vCPUs (AMD EPYC, Intel Xeon).", "r²SCAN+rVV10 relaxation of the products, in VASP, with the learned potential PET-MAD choosing the steps, 6 runs (142 atoms): 182 to 311 s each on 16 vCPUs (AMD EPYC, Intel Xeon).", "r²SCAN+rVV10 relaxation of the film once the gas is taken out, in VASP, with the learned potential PET-MAD choosing the steps, 6 runs (140 atoms): 284 to 1,085 s each on 16 vCPUs (AMD EPYC, Intel Xeon).", "a search for the molecule's other poses with the learned potential PET-MAD and D3(BJ), 5 runs (142 atoms): 99 to 145 s each on 4 vCPUs (AMD EPYC).", "single points in r²SCAN+rVV10, then rev-vdW-DF2, then r²SCAN, then PBE0-D3(BJ), in VASP, 20 runs (2 to 142 atoms): 238 to 1,543 s each on 16 vCPUs (AMD EPYC, Intel Xeon).", "r²SCAN+rVV10 vibrations of the reacting atoms, by finite differences, in VASP, 22 runs (140 to 142 atoms): 595 to 1,730 s each on 16 vCPUs (AMD EPYC, Intel Xeon).", "r²SCAN+rVV10 single points with no spin, opposed spins and as a triplet, in VASP, 11 runs (142 atoms): 378 to 594 s each on 16 vCPUs (AMD EPYC, Intel Xeon).", "r²SCAN+rVV10 relaxation and vibrations of the free gas, in VASP (2 atoms): 341 s on 16 vCPUs (Intel Xeon)."]}